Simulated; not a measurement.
{"formula": "Co2NiAlC", "space_group": "P4/mmm", "property": "magnetocrystalline anisotropy and orbital moments", "method": {"name": "r²SCAN with spin–orbit coupling, in the projected form, by second variation, summed by tetrahedra", "program": "dft", "known_error": "On 20 ferromagnetic metals in our tests, given their measured structures and orders, it had the measured easy direction for 16 and the anisotropy constant within a factor of two for 10, but another order can reverse its sign. r²SCAN has no unique form for spins that can tilt. On 60 random magnets with small cells, in the DFT code but with smearing, older PAW data and coarser k-meshes, the spin–orbit part in its multicollinear form, which we trust less, differed from the projected form's by a median of 21%, and had the other sign for 6. In the projected form, second variation came within 10% of self-consistent runs for 56 of the 58 of those that had both."}, "notes": ["In the calculated order, spins are opposed in all of the Co–Co pairs at 2.63 Å and in none at 3.71 Å. The real crystal's pattern can be another.", "The anisotropy is for 0 K, and includes the dipolar energy. We haven't tested the orbital moments against measurements.", "The remaining notes are on the crystal's structure and ground state.", "r²SCAN puts the magnetic metals Cr, Fe and Co too low in energy beside many of their compounds, so one that has been made can seem unstable, most of all where that element is among its competing phases.", "r²SCAN can give a metal moments that are too large, or that the real one lacks, and can choose the wrong order."], "values": {"anisotropy_constant_MJ_per_m3": 0.46, "anisotropy_energy_meV_per_magnetic_atom": 0.074, "easy_axis": "c", "direction_is_clear_of_the_k_point_error": true, "orbital_moments_μB": {"spins along c": {"Co": 0.027}, "spins along a": {"Co": 0.033}}}, "structure": {"cell": {"a": 3.714, "c": 3.738}, "sites": [["Co", "2e", 0, 0.5, 0.5], ["Ni", "1a", 0, 0, 0], ["Al", "1c", 0.5, 0.5, 0], ["C", "1b", 0, 0, 0.5]], "relaxed_in": "r²SCAN", "starting_structure": "a calculated one from the Alexandria database"}, "ground_state": {"method": "r²SCAN", "program": "dft", "energy_above_hull_meV_per_atom": 158, "magnetic_order": "antiferromagnetic"}, "notes_on_the_results": {"notes": ["Spin–orbit coupling is added to the collinear state by second variation. In r²SCAN the spin moments within atomic spheres are Co ±0.96 μB.", "The easiest direction is c. Spins along a cost 0.074 meV per magnetic atom more, and along b, the hardest, 0.075. The barrier between the first two is K = 0.46 MJ/m³, to within about 0.06 from the k-points and how they are summed. The order has less symmetry than the crystal, and these directions are for one of its domains.", "In meV per magnetic atom, the energy along a less that along c is made of +0.051 from spin–orbit coupling in second variation with smearing, +0.018 from removing the smearing and +0.006 from the dipolar fields between the atoms (without a sample's shape). Half the change in each element's spin–orbit energy is Co −0.047, Ni +0.094, Al +0.000, C +0.000. That splits what two elements cause together equally between them, and would add up to the first part if second order were exact.", "Orbital moments are means over a site's atoms, projected on orthogonalised (Löwdin) atomic orbitals, in second variation, and positive where parallel to the atom's spin.", "The dipolar part is summed over the spin density of the run without spin–orbit coupling. It leaves out each atom's field on itself, taking an atom to be all the points that lie nearest to it. With touching spheres as the atoms, it would be +0.005 meV per magnetic atom, in place of +0.006.", "In its projected form, r²SCAN sees the spin density only along the direction that is being tested, so a tilt of the spins away from that direction has no exchange field.", "The finest k-mesh has 18,522 points. The directions' energies are summed on it by tetrahedra, which have no smearing but converge more slowly with the k-mesh. The density, the spin and orbital moments and the elements' shares have a Gaussian smearing of 0.1 eV. The PAW data and the cutoff, of 561 eV, are the defaults of the DFT code."]}, "run_times": {"this_property": ["r²SCAN single point (5 atoms, 686 k-points, spin-polarised): 30 s on 4 vCPUs (Intel Xeon).", "NumPy and SciPy, dipolar sum over the spin density: 3 s on 4 vCPUs (Intel Xeon).", "r²SCAN single point with force-theorem magnetic anisotropy, continued from the converged state, 2 runs (5 atoms, 686 k-points, spin-polarised): 2.5 min (5,488-point k-mesh for the non-self-consistent bands) and 4.8 min (18,522-point k-mesh for the non-self-consistent bands) on 4 vCPUs (Intel Xeon).", "Together these used 31 vCPU-minutes."]}}